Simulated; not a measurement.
{"formula": "Ba2TeS", "space_group": "R-3m", "property": "spin–orbit splittings at the band edges", "method": {"name": "r²SCAN with spin–orbit coupling", "program": "dft", "known_error": "In our tests on 11 semiconductors with no atom heavier than tellurium, r²SCAN's split-off energies were typically 5% under the measured ones (in Carrier and Wei, arXiv:cond-mat/0403409), while its gaps are usually too narrow, and its spin splittings have had only one test against measurement (Sakano et al., arXiv:1205.3005)."}, "notes": ["The bands, and so the gap, were made self-consistent with spin–orbit coupling, with no atom moved.", "The crystal has an inversion, which with time reversal keeps every level twofold, so no band's spins are split.", "Coordinates of k are in the reciprocal axes of the conventional cell.", "The remaining notes are on the crystal's structure and ground state.", "The gap in r²SCAN+rVV10 is typically 20 to 30% too narrow, by our tests.", "With spin–orbit coupling a gap in r²SCAN+rVV10 is usually too narrow, so it needn't be nearer the real one than the gap without."], "caution": "Some of these results are doubtful; see the notes after them.", "values": {"r²SCAN_gap_without_the_coupling_eV": 1.93, "r²SCAN_gap_with_the_coupling_eV": 1.7, "valence_top_at": "Γ", "conduction_bottom_at": "zone-boundary point k = (0, 0.5, 1)", "valence_spin_splitting_meV": 0, "valence_spin_splitting_coefficient_α_eV_Å": 0, "conduction_spin_splitting_meV": 0, "conduction_spin_splitting_coefficient_α_eV_Å": 0}, "structure": {"cell": {"a": 4.724, "c": 23.318}, "sites": [["Ba", "6c", 0, 0, 0.2423], ["Te", "3a", 0, 0, 0], ["S", "3b", 0, 0, 0.5]], "relaxed_in": "r²SCAN+rVV10", "starting_structure": "a calculated one from the Alexandria database"}, "ground_state": {"method": "r²SCAN+rVV10", "program": "dft", "energy_above_hull_meV_per_atom": 31, "magnetic_order": "none"}, "notes_on_the_results": {"notes": ["Without the coupling, the valence edge at Γ has three levels within 329 meV. With it, the second pair of levels there lies 229 meV lower than the first, and the third 794 meV lower. The closest fit to one threefold level has a split-off energy of 618 meV. That doesn't count as a value, since levels so far apart may be unrelated, and fit by chance.", "Without the coupling, the conduction edge isn't a threefold level that lies clear of the other bands, so it gets no split-off energy."]}, "run_times": {"this_property": ["r²SCAN single point, 2 runs (4 atoms): 6 s (64 k-points) and 8 s (256 k-points) on 4 vCPUs (AMD EPYC).", "r²SCAN single point with band energies, 2 runs (4 atoms, 64 k-points): 4 s (bands at 9 k-points) and 7 s (bands at 48 k-points) on 4 vCPUs (AMD EPYC).", "r²SCAN+SOC single point with band energies (4 atoms, 64 k-points, with a search for the band edges over many further k-points): 7 s on 16 vCPUs (AMD EPYC).", "Together these used 3.5 vCPU-minutes."]}}